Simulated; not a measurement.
{"formula": "Ba3AgGa4", "space_group": "Pmmn", "property": "electric field gradients and quadrupole couplings", "method": {"name": "r²SCAN", "program": "dft", "known_error": "In our tests on 74 crystals, 83 quadrupole couplings of various elements lay typically 10% from the measured ones, and within 25% four times in five, though small ones can be far off."}, "notes": ["The gradients are for atoms at rest. Vzz is the tensor's principal value of largest size. A coupling is the size of eQVzz/h, for the isotope's tabulated quadrupole moment Q (Stone, IAEA, INDC(NDS)-0833, 2021). A site's number counts its element's sites in the structure's order."], "caution": "Some of these results are doubtful; see the notes after them.", "values": {"sites": {"Ba1": {"Vzz_1e21_V_per_m2": 20.5, "asymmetry": 0.6, "isotope": "137Ba", "quadrupole_coupling_size_MHz": 117, "highest_NQR_line_MHz": 62.0}, "Ba2": {"Vzz_1e21_V_per_m2": -10.3, "asymmetry": 0.41, "isotope": "137Ba", "quadrupole_coupling_size_MHz": 58.6, "highest_NQR_line_MHz": 30.1}, "Ag": {"Vzz_1e21_V_per_m2": -13.7, "asymmetry": 0.51}, "Ga1": {"Vzz_1e21_V_per_m2": 3.0, "asymmetry": 0.28, "Vzz_axis": "at 85° to its shortest bond (to Ga)", "isotope": "69Ga", "quadrupole_coupling_size_MHz": 12.4, "highest_NQR_line_MHz": 6.28}, "Ga2": {"Vzz_1e21_V_per_m2": 7.03, "asymmetry": 0.1, "Vzz_axis": "towards a neighbouring Ga", "isotope": "69Ga", "quadrupole_coupling_size_MHz": 29.1, "highest_NQR_line_MHz": 14.6}}}, "structure": {"origin_choice": 2, "cell": {"a": 6.243, "b": 12.355, "c": 6.299}, "sites": [["Ba", "2a", 0.25, 0.25, 0.0526], ["Ba", "4e", 0.25, 0.498, 0.6813], ["Ag", "2b", 0.25, 0.75, 0.8134], ["Ga", "4e", 0.25, 0.6352, 0.1835], ["Ga", "4f", 0.5147, 0.25, 0.5481]], "relaxed_in": "r²SCAN", "starting_structure": "a calculated one from the Alexandria database"}, "ground_state": {"method": "r²SCAN", "program": "dft", "energy_above_hull_meV_per_atom": 80, "magnetic_order": "none"}, "notes_on_the_results": {"notes": ["By Löwdin's projections, Ga1's p orbital along the axis of Vzz holds 0.72 electrons, and the two across it 0.78 each on average; Ga2's p orbital along the axis of Vzz holds 0.63 electrons, and the two across it 0.79 each on average. These counts move charge from anions to cations, so they compare only between sites with like neighbours, and to about 0.03 electron. In our tests an imbalance of under 0.2 electron followed the gradient poorly.", "At Ba1, Ba2 and Ag, a coarser mesh of k-points may change the gradient by up to a quarter, or by 0.04 × 10²¹ V/m² where it is small."]}, "run_times": {"this_property": ["r²SCAN single point with electric field gradients, 2 runs (16 atoms): 19 s (180 k-points) and 21 s (392 k-points) on 16 vCPUs.", "r²SCAN single point (16 atoms, 180 k-points): 23 s on 16 vCPUs (Intel Xeon).", "Together these used 17 vCPU-minutes."]}}